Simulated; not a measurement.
{"formula": "MgAgSb", "space_group": "I-4c2", "property": "infrared spectrum", "method": {"name": "r²SCAN, from the harmonic vibrations at Γ and the Born charges", "program": "dft", "known_error": "In our tests of r²SCAN on 200 measured infrared and Raman lines of 41 crystals, half of the frequencies were within 1.6% and nine in ten within 7%, soft ones worst, but no intensity was compared with a measurement."}, "notes": ["By symmetry, the optical modes are 7A1 + 8B1, seen in Raman spectra alone; 9B2 + 18E, seen in both Raman and infrared spectra; and 9A2, seen in neither.", "Only a few kinds of bond are examined in naming a mode's motion, so it may also stretch others.", "The lines are at their harmonic, transverse frequencies. Stability away from Γ wasn't calculated. Intensities are areas, averaged over directions and for a mole of the formula as it's written. A relative one has the largest as 100, and is null where symmetry forbids the line. Brackets give the direction of the field that is absorbed. Only the main shares of the kinetic energy are given.", "The values leave out spin–orbit coupling."], "caution": "Some of these results are doubtful; see the notes after them.", "structure": {"cell": {"a": 9.221, "c": 12.653}, "sites": [["Mg", "16i", 0.0276, 0.2809, 0.1133], ["Ag", "4a", 0, 0, 0.25], ["Ag", "4b", 0, 0, 0], ["Ag", "8e", 0.2801, 0.2801, 0.25], ["Sb", "16i", 0.0267, 0.2661, 0.3832]], "relaxed_in": "r²SCAN", "starting_structure": "a measured one from the Crystallography Open Database"}, "values": {"infrared_active_lines": 27, "strongest_line_cm-1": null}, "ground_state": {"method": "r²SCAN", "program": "dft", "energy_above_hull_meV_per_atom": 23, "magnetic_order": "none"}, "notes_on_the_results": {"notes": ["In r²SCAN the gap is only 0.24 eV, under the 0.3 eV that we ask of an infrared spectrum. So the spectrum's numbers are only as calculated, and none but the number of lines counts as a value.", "The second strongest line, at 164 cm⁻¹, is 90% as strong as the strongest, so a small error could make them change places.", "The Born charges, as means over directions and each element's atoms, are 2.69 for Mg, 0.53 for Ag and −3.23 for Sb. A line's dipole needn't follow from the mean Born charges, since their principal values run from 0.28 to 1.01 for Ag.", "The lowest vibration at Γ, at 17 cm⁻¹, is too near zero to tell whether the crystal would distort.", "The remaining notes are on the crystal's structure and ground state.", "In r²SCAN, a gap as narrow as this crystal's is often half the real one, or less."]}, "run_times": {"this_property": ["r²SCAN DFPT Γ-point phonons, permittivity and Born charges with their ground state (24 atoms, 75 k-points, 8×8×8 k-mesh for the density and further k-points of its own for the field's response): 21 min on 16 vCPUs (Intel Xeon)."]}}